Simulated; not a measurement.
{"formula": "RhPdSn", "space_group": "Pnma", "property": "Bader charges", "method": {"name": "r²SCAN, with Bader's analysis of the density", "program": "our DFT code", "known_error": "In our tests on over 100 crystals, our DFT code's and VASP's mean charges of an element differed by 0.01 e in the median, and by about 0.3 e at most, in perchlorates, where our DFT code's match a calculation with all the electrons."}, "notes": ["A Bader charge is not an oxidation state: in a salt it's usually smaller, and in an alloy it also counts how the atoms share the space.", "Our own script averages the atoms' charges, and gives any maximum of the density on a bond between two like atoms of a non-metal or metalloid to those atoms.", "Electrons between the atoms, as in an electride, count as an atom's unless the density has a maximum there.", "The values leave out spin–orbit coupling."], "structure": {"cell": {"a": 5.595, "b": 4.314, "c": 8.065}, "sites": [["Rh", "4c", 0.1789, 0.25, 0.0691], ["Pd", "4c", 0.039, 0.25, 0.7195], ["Sn", "4c", 0.2072, 0.25, 0.3979]], "relaxed_in": "r²SCAN", "starting_structure": "a calculated one from the Open Quantum Materials Database"}, "values": {"mean_charges_e": {"Rh": -0.49, "Pd": -0.32, "Sn": 0.81}, "mean_basin_volumes_Å3": {"Rh": 17.0, "Pd": 16.4, "Sn": 15.2}}, "ground_state": {"method": "r²SCAN", "program": "our DFT code", "energy_above_hull_meV_per_atom": 0, "magnetic_order": "none"}, "run_times": {"this_property": ["Our DFT code, r²SCAN single point with Bader charges (12 atoms, 480 k-points): 17 s on 16 vCPUs (AMD EPYC)."]}}